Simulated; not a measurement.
{"series": "Sn through sheets with a six-atom hole (one ring) whose 6 rim atoms each carry one H", "what_changes": "the sheet", "about": "These values are gathered from the members' own records, and the series may have further members that aren't given here. A pair of members is compared in the methods that have both. The methods disagree on it if two put it in opposite orders, each by more than any stated margin, and it's otherwise too close to tell if one is within that margin. Signs are counted likewise. A percentage is null where the mean size is within the margin. Agreement between methods doesn't show that they're right.", "quantities": [{"quantity": "the barrier for one neutral atom to pass through, from where it lands on the upper face (0 where it falls into the opening; a low one can hide a deep trap, as it leaves out the energy to get away), in eV", "methods_and_checks": ["Plane-wave PAW DFT in our DFT code, on a neutral, free-standing sheet. r²SCAN+rVV10 (in TaS₂ and NbS₂, rev-vdW-DF2) relaxed the minima and paths, which the learned potential PET-MAD-S 1.6 proposed, and the other functionals are single points at its structures. The barriers are unchecked, as we found no measured one for a metal's passage through a known opening. Against related measurements, mostly on supported sheets or bulk crystals, r²SCAN+rVV10 missed two of our marks. Taking a top under the free atom's energy plus 0.3 eV as passable, it gave 4 of 5 reported outcomes (3 of them inferred with DFT's help), but not the only one that was blocked, Au at bilayer silica. For K on graphene it gave a binding 46% (0.46 eV) stronger, and a height just over 7% lower, than those on graphite, against marks of 25% and 7%. It met our marks on 6 bond lengths in graphene's holes (1.2% off on average; 4 are EXAFS fits of N-doped carbon powders) and on adatoms' sites and magnetism (5 of 6 right, but not Co's site). The search can miss a lower path or minimum. A second one, with other random starts and twice the effort, moved 5 of 58 random cases' barriers by over 0.1 eV: one down by 0.4 eV (53%), and four up by 8 to 14%. Another learned potential led DFT to a barrier over 0.1 eV lower in 2 of 27 (by 4 to 5%), and to such a deeper minimum in 1 of 28 (by 7% of its binding). Cells about twice as large moved 10 barriers by 0.05 eV on average (1.5% of their mean, but 45% of the smallest), and their binding energies by up to 7%, though the cases that depend most on the k-mesh weren't among them. In 4 cases VASP, on the same structures, differed by up to 0.02 eV in the barrier (at most 8%) and up to 0.13 eV in the binding energy (29% of that one)."], "members": [{"member": "graphene", "r²SCAN+rVV10": 1.73, "HSE06+rVV10": 1.82, "rev-vdW-DF2": 1.71, "RPBE": 1.75}, {"member": "monolayer h-BN", "note": "In r²SCAN+rVV10 the cell's moment is 2 μB at the upper landing and 0 at the top, so the barrier assumes that the spin changes freely on the way.", "r²SCAN+rVV10": 1.1, "HSE06+rVV10": 1.13, "rev-vdW-DF2": 0.92, "RPBE": 1.0}], "agreement": {"margin": 0.1, "all methods": {"on_each_member's_sign": {"agree": 2, "disagree": 0}, "on_each_pair's_order": {"agree": 1, "disagree": 0}}, "HSE06+rVV10 against r²SCAN+rVV10": {"on_each_member's_sign": {"agree": 2, "disagree": 0}, "on_each_pair's_order": {"agree": 1, "disagree": 0}, "mean_difference": 0.06, "mean_absolute_difference_as_percent_of_the_mean_size": 4.2, "mean_absolute_difference_in_changes_between_members_as_percent_of_their_mean_size": 9.5}, "rev-vdW-DF2 against r²SCAN+rVV10": {"on_each_member's_sign": {"agree": 2, "disagree": 0}, "on_each_pair's_order": {"agree": 1, "disagree": 0}, "mean_difference": -0.1, "mean_absolute_difference_as_percent_of_the_mean_size": 7.1, "mean_absolute_difference_in_changes_between_members_as_percent_of_their_mean_size": 25.4}, "RPBE against r²SCAN+rVV10": {"on_each_member's_sign": {"agree": 2, "disagree": 0}, "on_each_pair's_order": {"agree": 1, "disagree": 0}, "mean_difference": -0.04, "mean_absolute_difference_as_percent_of_the_mean_size": 4.2, "mean_absolute_difference_in_changes_between_members_as_percent_of_their_mean_size": 19.0}}}, {"quantity": "the atom's binding energy in the deepest minimum that was found at the opening with the sheet's atoms in their places, from the free atom (positive where it binds), in eV", "methods_and_checks": ["Plane-wave PAW DFT in our DFT code, on a neutral, free-standing sheet. r²SCAN+rVV10 (in TaS₂ and NbS₂, rev-vdW-DF2) relaxed the minima and paths, which the learned potential PET-MAD-S 1.6 proposed, and the other functionals are single points at its structures. The barriers are unchecked, as we found no measured one for a metal's passage through a known opening. Against related measurements, mostly on supported sheets or bulk crystals, r²SCAN+rVV10 missed two of our marks. Taking a top under the free atom's energy plus 0.3 eV as passable, it gave 4 of 5 reported outcomes (3 of them inferred with DFT's help), but not the only one that was blocked, Au at bilayer silica. For K on graphene it gave a binding 46% (0.46 eV) stronger, and a height just over 7% lower, than those on graphite, against marks of 25% and 7%. It met our marks on 6 bond lengths in graphene's holes (1.2% off on average; 4 are EXAFS fits of N-doped carbon powders) and on adatoms' sites and magnetism (5 of 6 right, but not Co's site). The search can miss a lower path or minimum. A second one, with other random starts and twice the effort, moved 5 of 58 random cases' barriers by over 0.1 eV: one down by 0.4 eV (53%), and four up by 8 to 14%. Another learned potential led DFT to a barrier over 0.1 eV lower in 2 of 27 (by 4 to 5%), and to such a deeper minimum in 1 of 28 (by 7% of its binding). Cells about twice as large moved 10 barriers by 0.05 eV on average (1.5% of their mean, but 45% of the smallest), and their binding energies by up to 7%, though the cases that depend most on the k-mesh weren't among them. In 4 cases VASP, on the same structures, differed by up to 0.02 eV in the barrier (at most 8%) and up to 0.13 eV in the binding energy (29% of that one)."], "members": [{"member": "graphene", "r²SCAN+rVV10": 1.29, "HSE06+rVV10": 1.32, "rev-vdW-DF2": 1.39, "RPBE": 0.74}, {"member": "monolayer h-BN", "r²SCAN+rVV10": 0.69, "HSE06+rVV10": 0.64, "rev-vdW-DF2": 0.63, "RPBE": 0.18}], "agreement": {"margin": 0.1, "all methods": {"on_each_member's_sign": {"agree": 2, "disagree": 0}, "on_each_pair's_order": {"agree": 1, "disagree": 0}}, "HSE06+rVV10 against r²SCAN+rVV10": {"on_each_member's_sign": {"agree": 2, "disagree": 0}, "on_each_pair's_order": {"agree": 1, "disagree": 0}, "mean_difference": -0.01, "mean_absolute_difference_as_percent_of_the_mean_size": 4.0, "mean_absolute_difference_in_changes_between_members_as_percent_of_their_mean_size": 13.3}, "rev-vdW-DF2 against r²SCAN+rVV10": {"on_each_member's_sign": {"agree": 2, "disagree": 0}, "on_each_pair's_order": {"agree": 1, "disagree": 0}, "mean_difference": 0.02, "mean_absolute_difference_as_percent_of_the_mean_size": 8.1, "mean_absolute_difference_in_changes_between_members_as_percent_of_their_mean_size": 26.7}, "RPBE against r²SCAN+rVV10": {"on_each_member's_sign": {"agree": 2, "disagree": 0}, "on_each_pair's_order": {"agree": 1, "disagree": 0}, "mean_difference": -0.53, "mean_absolute_difference_as_percent_of_the_mean_size": 53.5, "mean_absolute_difference_in_changes_between_members_as_percent_of_their_mean_size": 6.7}}}]}